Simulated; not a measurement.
{"formula": "HfNbSb", "space_group": "Pnma", "property": "electric field gradients and quadrupole couplings", "method": {"name": "r²SCAN", "program": "dft", "known_error": "In our tests on 74 crystals, 83 quadrupole couplings of various elements lay typically 10% from the measured ones, and within 25% four times in five, though small ones can be far off."}, "notes": ["The gradients are for atoms at rest. Vzz is the tensor's principal value of largest size. A coupling is the size of eQVzz/h, for the isotope's tabulated quadrupole moment Q (Stone, IAEA, INDC(NDS)-0833, 2021).", "Spin–orbit coupling is left out, which can move the gradients at and beside Hf and Sb. In our tests it moved some heavy elements' by next to nothing, and Bi's in Bi₂Se₃ by over half."], "caution": "Some of these results are doubtful; see the notes after them.", "values": {"sites": {"Hf": {"Vzz_1e21_V_per_m2": 9.85, "asymmetry": 0.68, "isotope": "177Hf", "quadrupole_coupling_size_MHz": 802, "highest_NQR_line_MHz": 163}, "Nb": {"Vzz_1e21_V_per_m2": -6.59, "asymmetry": 0.59, "isotope": "93Nb", "quadrupole_coupling_size_MHz": 51.0, "highest_NQR_line_MHz": 8.26}, "Sb": {"Vzz_1e21_V_per_m2": 6.51, "asymmetry": 0.3, "Vzz_axis": "at 87° to its shortest bond (to Nb)", "isotope": "121Sb", "quadrupole_coupling_size_MHz": 85.4, "highest_NQR_line_MHz": 25.2}}}, "structure": {"cell": {"a": 7.328, "b": 3.764, "c": 8.945}, "sites": [["Hf", "4c", 0.0586, 0.25, 0.1667], ["Nb", "4c", 0.1285, 0.25, 0.5624], ["Sb", "4c", 0.2425, 0.25, 0.8612]], "relaxed_in": "r²SCAN", "starting_structure": "a calculated one from the Alexandria database"}, "ground_state": {"method": "r²SCAN", "program": "dft", "energy_above_hull_meV_per_atom": 0, "magnetic_order": "none"}, "notes_on_the_results": {"notes": ["By Löwdin's projections, Sb's p orbital along the axis of Vzz holds 1.20 electrons, and the two across it 1.20 each on average. These counts move charge from anions to cations, so they compare only between sites with like neighbours, and to about 0.03 electron. In our tests an imbalance of under 0.2 electron followed the gradient poorly.", "At Hf and Nb, a coarser mesh of k-points may change the gradient by up to a quarter, or by 0.04 × 10²¹ V/m² where it is small."]}, "run_times": {"this_property": ["r²SCAN single point with electric field gradients, 2 runs (12 atoms): 14 s (360 k-points) and 24 s (720 k-points) on 16 vCPUs (AMD EPYC).", "r²SCAN single point (12 atoms, 360 k-points): 17 s on 16 vCPUs (AMD EPYC).", "Together these used 15 vCPU-minutes."]}}